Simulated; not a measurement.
{"material": "amorphous SiO₂/largely crystalline HfO₂ with an oxide layer of Ta", "family": "dipole layers between amorphous silica and largely crystalline hafnia", "design": {"dopant": "Ta", "codopant": null, "share": 50}, "added_cations_1e14_per_cm2": {"Ta": 7.26}, "method": "Learned potentials made this structure. NEP89 quenched the two films, and PET-MAD relaxed them, and then, with every mass set to 25 u, melted the middle of the stack at 5000 K, held it at 3200 K for 4.5 ps, cooled it to 1400 K in 9 ps and then to 100 K, and relaxed it. r²SCAN at 500 eV (PAW, Γ point, dipole correction) then relaxed it for up to 12 steps, towards 0.12 eV/Å. Atoms tagged 0 stayed where the potentials put them, and those tagged 2 moved as one body. The undoped stacks' and crystalline oxides' values were calculated beforehand in the DFT code, with the same PAW files. A threshold shift is the vacuum step of a blank, which is the same stack with a layer of HfO₂, less this stack's.", "check_against_measurements": "This method missed its check: for six elements, differences between mean shifts were 0.32 V off, where 0.25 was allowed and predicting no change gives 0.44. That supports a large change's direction, and not its size. The other quantities are unchecked.", "limits": "There is no silicon channel, gate metal or fixed charge, and the layer was put at the interface by hand. The potentials have no explicit long-range electrostatics. PET-MAD's energies favour large dipoles more than r²SCAN's do, so it probably exaggerates differences between layers. The slab's free faces can set its gap. The melt's height is fixed by an assumed volume for each oxide, which the added thickness mostly repeats.", "note": "This is one small glass. Its step scatters from glass to glass by 0.6 to 1.2 V, depending on the layer, so only the mean of many is a prediction. A state's shares are as the DFT code divides it among the atoms, and another division would give other shares.", "zero_of_the_shifts": "The blank only adds HfO₂ to HfO₂, which should shift nothing, yet its vacuum step lies 0.26 ± 0.05 V from that of the stack with no layer, for an unknown cause. So the zero of these shifts is unsure by about that much, and those from the blank were mostly more negative than the measured ones. This layer's mean shift is negative from the blank and positive from the stack with no layer, so the calculation doesn't show which way it moves a threshold.", "threshold_shift_of_all_cells_V": {"mean": -0.119, "standard_error": 0.067, "cells": 127, "mean_from_the_stack_with_no_layer": 0.142}, "r2SCAN": {"vacuum_step_hafnia_less_silica_eV": -1.548, "slab_gap_eV": 4.134, "highest_filled_state_shares": {"O": 0.96, "Si": 0.02, "Hf": 0.0, "Ta": 0.02}, "lowest_empty_state_shares": {"O": 0.34, "Si": 0.0, "Hf": 0.09, "Ta": 0.57}, "threshold_shift_V": 0.16, "largest_force_left_eV_per_angstrom": 0.075, "dopants": {"Ta": {"effective_coordination_number": 4.42, "oxygen_bond_angstrom": 1.903, "share_of_its_oxygens_on_Si": 0.21, "share_of_its_oxygens_on_Hf": 0.41}}, "Si_O_Si_bridges": 45, "oxygens_on_one_Si": 6, "O_O_bonds": 0}, "structure_from_the_learned_potentials": {"cell_angstrom": [10.5, 10.5, 30.0], "elements": "O O O Si O O Si Si O O O O O O Si O O Si Si O O O Si O O Si Si Si Si O O O Si Si O O O O O O O O O Si O Si O O O O O O Si Si Si O Si O Si O Si O O Si O Si Si O O O O O O O Hf O O O Hf O O O Hf O O O O Hf Hf Hf O Hf Hf Hf O Hf Hf O Hf O Hf Hf O O O Hf Hf O O O O O Hf O O O Hf O O O Hf Hf O Hf O Hf Hf O O O O O O O O O Hf O O O O O O O O Ta O Ta Ta O O O O O O O Ta O O O Ta O Ta O O O O Ta O Ta O O", "tags": "0010101110110011100001100000111101010111100011001100110001111111000011002121222112111212221121211121112122122111121222122221211111122211222212121111111111111111111111111111", "positions_angstrom": [[1.993, 1.491, 9.015], [4.124, 2.274, 7.618], [2.179, 8.858, 12.54], [9.264, 4.665, 6.094], [8.785, 8.614, 9.987], [5.684, 2.677, 5.587], [4.735, 10.01, 9.695], [3.749, 3.858, 11.342], [8.467, 0.275, 10.807], [8.797, 4.752, 7.648], [7.238, 8.86, 12.244], [1.031, 5.72, 9.778], [2.145, 7.383, 8.078], [10.11, 0.345, 8.77], [6.515, 5.031, 10.971], [9.942, 8.844, 12.334], [3.589, 3.52, 9.792], [0.971, 0.713, 8.007], [4.201, 2.12, 6.012], [4.209, 0.537, 5.65], [8.827, 8.846, 6.103], [4.227, 2.552, 12.139], [8.774, 10.126, 9.313], [0.707, 1.694, 6.725], [6.186, 9.282, 6.083], [2.077, 8.446, 6.845], [9.853, 7.606, 6.413], [4.667, 9.713, 6.471], [5.157, 1.221, 12.049], [4.393, 8.42, 15.273], [7.528, 4.078, 11.83], [6.697, 4.653, 9.387], [0.854, 7.152, 9.043], [9.009, 3.468, 11.41], [7.365, 2.613, 7.717], [4.971, 4.903, 11.452], [4.688, 10.034, 8.059], [3.231, 9.962, 10.36], [1.041, 6.634, 12.276], [0.919, 8.265, 10.236], [4.19, 0.068, 12.69], [10.065, 7.369, 8.039], [2.804, 2.816, 5.439], [7.881, 3.848, 8.635], [5.422, 0.81, 10.474], [6.727, 1.772, 14.523], [1.689, 9.894, 7.45], [1.978, 3.761, 7.716], [10.081, 4.664, 11.629], [6.838, 6.59, 11.162], [3.549, 8.567, 6.17], [7.71, 10.076, 8.107], [2.797, 10.27, 11.908], [1.005, 5.304, 11.355], [2.926, 2.761, 8.585], [8.186, 3.61, 5.42], [1.425, 3.113, 6.331], [5.572, 8.698, 10.151], [8.605, 9.268, 11.498], [6.488, 6.677, 18.627], [6.07, 7.968, 11.52], [9.647, 2.294, 12.29], [6.476, 1.389, 12.957], [0.832, 8.17, 11.851], [9.304, 6.249, 5.677], [7.235, 2.443, 6.095], [7.643, 9.903, 6.496], [7.726, 0.898, 5.804], [8.841, 3.206, 9.8], [2.297, 4.42, 11.823], [0.268, 4.088, 5.76], [0.856, 7.983, 5.862], [8.158, 4.824, 24.527], [6.672, 8.303, 20.665], [1.614, 3.072, 24.151], [2.494, 1.746, 18.693], [8.156, 1.325, 24.523], [0.142, 10.073, 22.766], [9.529, 8.322, 23.052], [4.036, 1.182, 20.896], [3.831, 9.848, 18.934], [0.14, 3.074, 22.764], [5.155, 8.32, 19.28], [9.21, 8.26, 20.895], [9.012, 6.707, 18.612], [2.865, 10.08, 22.568], [3.702, 4.908, 20.861], [1.615, 10.073, 24.153], [1.615, 6.571, 24.147], [6.865, 6.572, 24.155], [1.455, 1.449, 20.973], [2.872, 2.931, 20.458], [4.281, 8.324, 23.049], [2.494, 10.247, 20.444], [2.909, 8.324, 24.519], [7.752, 10.106, 20.433], [7.893, 6.589, 20.398], [4.017, 8.272, 20.958], [6.861, 3.072, 24.152], [6.71, 1.603, 17.754], [7.901, 2.97, 20.503], [10.273, 4.881, 18.777], [0.466, 1.323, 24.579], [6.722, 4.755, 20.409], [2.909, 4.822, 24.517], [9.528, 1.323, 23.052], [0.324, 1.722, 19.282], [5.718, 8.326, 24.58], [5.391, 3.071, 22.761], [0.691, 8.28, 17.335], [9.244, 1.281, 20.874], [9.184, 3.023, 18.993], [4.951, 1.148, 18.768], [2.867, 6.574, 22.563], [4.209, 5.724, 14.399], [5.393, 6.574, 22.765], [4.276, 1.322, 23.052], [0.468, 4.825, 24.577], [1.148, 3.731, 19.735], [8.116, 10.073, 22.568], [6.864, 10.073, 24.151], [9.527, 4.823, 23.052], [8.159, 8.323, 24.525], [5.141, 5.02, 19.194], [0.468, 8.32, 24.578], [2.577, 6.742, 20.512], [10.492, 8.446, 19.26], [4.591, 3.103, 19.325], [4.166, 1.33, 16.897], [1.498, 8.486, 20.707], [0.843, 10.277, 19.135], [8.115, 6.573, 22.569], [0.143, 6.572, 22.758], [5.716, 4.822, 24.576], [6.696, 1.384, 20.383], [8.815, 9.811, 18.771], [4.28, 4.822, 23.047], [5.715, 1.322, 24.578], [2.862, 3.068, 22.564], [2.907, 1.324, 24.527], [8.885, 4.579, 17.013], [8.113, 3.076, 22.567], [0.866, 6.446, 19.567], [5.395, 10.074, 22.759], [1.996, 1.522, 15.002], [7.767, 6.719, 16.841], [6.823, 0.402, 15.386], [2.559, 2.218, 16.62], [3.66, 7.496, 14.019], [0.632, 2.602, 17.291], [9.297, 6.867, 15.658], [0.051, 3.23, 14.756], [5.552, 2.912, 14.81], [4.801, 7.737, 12.474], [6.55, 5.9, 15.702], [3.263, 3.901, 16.158], [9.421, 2.946, 16.192], [3.888, 6.672, 18.932], [9.125, 1.098, 16.838], [7.457, 8.519, 16.741], [5.044, 4.503, 15.615], [10.063, 0.352, 14.254], [0.616, 6.94, 16.112], [1.665, 0.872, 12.17], [1.853, 7.241, 14.758], [6.306, 9.922, 18.712], [5.539, 4.395, 17.389], [0.492, 1.636, 13.578], [0.914, 5.446, 17.11], [7.58, 0.077, 17.136], [8.015, 2.658, 14.925], [9.232, 4.964, 20.791]]}, "structure_after_r2SCAN": {"cell_angstrom": [10.5, 10.5, 30.0], "elements": "O O O Si O O Si Si O O O O O O Si O O Si Si O O O Si O O Si Si Si Si O O O Si Si O O O O O O O O O Si O Si O O O O O O Si Si Si O Si O Si O Si O O Si O Si Si O O O O O O O Hf O O O Hf O O O Hf O O O O Hf Hf Hf O Hf Hf Hf O Hf Hf O Hf O Hf Hf O O O Hf Hf O O O O O Hf O O O Hf O O O Hf Hf O Hf O Hf Hf O O O O O O O O O Hf O O O O O O O O Ta O Ta Ta O O O O O O O Ta O O O Ta O Ta O O O O Ta O Ta O O", "tags": "0010101110110011100001100000111101010111100011001100110001111111000011002121222112111212221121211121112122122111121222122221211111122211222212121111111111111111111111111111", "positions_angstrom": [[1.993, 1.491, 9.015], [4.124, 2.274, 7.618], [2.126, 8.856, 12.516], [9.264, 4.665, 6.094], [8.757, 8.605, 9.982], [5.684, 2.677, 5.587], [4.671, 10.003, 9.683], [3.698, 3.888, 11.315], [8.43, 0.268, 10.796], [8.797, 4.752, 7.648], [7.191, 8.871, 12.248], [0.993, 5.72, 9.775], [2.145, 7.383, 8.078], [10.11, 0.345, 8.77], [6.476, 5.054, 10.953], [9.89, 8.844, 12.328], [3.573, 3.575, 9.76], [0.971, 0.713, 8.007], [4.201, 2.12, 6.012], [4.209, 0.537, 5.65], [8.827, 8.846, 6.103], [4.076, 2.542, 12.085], [8.771, 10.122, 9.31], [0.707, 1.694, 6.725], [6.186, 9.282, 6.083], [2.077, 8.446, 6.845], [9.853, 7.606, 6.413], [4.667, 9.713, 6.471], [5.034, 1.24, 11.982], [4.225, 8.394, 15.341], [7.49, 4.118, 11.82], [6.691, 4.666, 9.376], [0.854, 7.152, 9.043], [8.946, 3.482, 11.399], [7.365, 2.613, 7.717], [4.942, 4.893, 11.455], [4.688, 10.034, 8.059], [3.156, 9.951, 10.324], [0.966, 6.634, 12.27], [0.893, 8.265, 10.232], [4.09, 0.084, 12.646], [10.065, 7.369, 8.039], [2.804, 2.816, 5.439], [7.881, 3.848, 8.635], [5.324, 0.832, 10.422], [6.492, 1.843, 14.425], [1.689, 9.894, 7.45], [1.978, 3.761, 7.716], [10.05, 4.641, 11.636], [6.766, 6.614, 11.161], [3.549, 8.567, 6.17], [7.71, 10.076, 8.107], [2.701, 10.277, 11.86], [0.954, 5.305, 11.347], [2.926, 2.761, 8.585], [8.186, 3.61, 5.42], [1.425, 3.113, 6.331], [5.498, 8.706, 10.188], [8.551, 9.265, 11.487], [6.152, 6.748, 18.484], [6.001, 7.983, 11.558], [9.517, 2.266, 12.25], [6.361, 1.453, 12.854], [0.771, 8.167, 11.842], [9.304, 6.249, 5.677], [7.235, 2.443, 6.095], [7.643, 9.903, 6.496], [7.726, 0.898, 5.804], [8.825, 3.207, 9.797], [2.257, 4.449, 11.805], [0.268, 4.088, 5.76], [0.856, 7.983, 5.862], [7.756, 4.894, 24.373], [6.294, 8.36, 20.527], [1.212, 3.141, 23.997], [2.157, 1.796, 18.573], [7.754, 1.394, 24.369], [-0.259, 10.142, 22.612], [9.127, 8.391, 22.898], [3.671, 1.27, 20.757], [3.507, 9.928, 18.811], [-0.261, 3.143, 22.61], [4.806, 8.378, 19.118], [8.832, 8.328, 20.747], [8.669, 6.78, 18.472], [2.464, 10.149, 22.414], [3.341, 4.979, 20.709], [1.213, 10.142, 23.999], [1.213, 6.64, 23.993], [6.464, 6.641, 24.001], [1.084, 1.521, 20.817], [2.504, 3.013, 20.308], [3.879, 8.394, 22.895], [2.133, 10.326, 20.288], [2.507, 8.394, 24.365], [7.381, 10.159, 20.297], [7.523, 6.651, 20.244], [3.656, 8.326, 20.799], [6.46, 3.141, 23.998], [6.426, 1.673, 17.672], [7.533, 3.038, 20.337], [9.948, 4.957, 18.628], [0.064, 1.393, 24.425], [6.342, 4.814, 20.261], [2.507, 4.891, 24.364], [9.127, 1.392, 22.898], [-0.05, 1.778, 19.138], [5.316, 8.395, 24.426], [4.989, 3.141, 22.607], [0.364, 8.346, 17.226], [8.865, 1.359, 20.722], [8.825, 3.108, 18.834], [4.646, 1.213, 18.679], [2.466, 6.643, 22.409], [3.914, 5.756, 14.342], [4.991, 6.643, 22.611], [3.874, 1.391, 22.898], [0.066, 4.894, 24.423], [0.791, 3.797, 19.594], [7.715, 10.142, 22.414], [6.462, 10.142, 23.998], [9.125, 4.892, 22.898], [7.757, 8.392, 24.371], [4.794, 5.087, 19.022], [0.066, 8.389, 24.424], [2.233, 6.81, 20.354], [10.144, 8.52, 19.128], [4.209, 3.184, 19.138], [3.9, 1.389, 16.8], [1.147, 8.558, 20.55], [0.499, 10.35, 18.979], [7.714, 6.642, 22.415], [-0.259, 6.641, 22.604], [5.315, 4.892, 24.422], [6.319, 1.446, 20.263], [8.486, 9.888, 18.663], [3.878, 4.892, 22.893], [5.313, 1.391, 24.424], [2.46, 3.137, 22.41], [2.506, 1.393, 24.373], [8.618, 4.671, 16.853], [7.711, 3.145, 22.414], [0.506, 6.513, 19.448], [4.993, 10.143, 22.605], [1.811, 1.591, 14.928], [7.504, 6.787, 16.685], [6.532, 0.475, 15.285], [2.312, 2.304, 16.561], [3.496, 7.575, 14.013], [0.35, 2.7, 17.182], [9.028, 6.952, 15.506], [-0.174, 3.254, 14.647], [5.289, 2.952, 14.685], [4.75, 7.762, 12.537], [6.289, 5.958, 15.539], [3.048, 3.986, 16.165], [9.176, 3.016, 16.068], [3.533, 6.735, 18.762], [8.852, 1.169, 16.755], [7.197, 8.588, 16.62], [4.823, 4.548, 15.519], [9.906, 0.348, 14.211], [0.35, 7.032, 15.98], [1.54, 0.844, 12.125], [1.657, 7.394, 14.71], [5.985, 9.972, 18.569], [5.385, 4.434, 17.277], [0.344, 1.618, 13.528], [0.636, 5.544, 16.992], [7.29, 0.155, 17.03], [7.768, 2.731, 14.819], [8.852, 5.027, 20.64]]}, "run_times": ["melt and quench of 2 cells with the learned potential PET-MAD, 64 runs (172 atoms): 2,169 to 5,211 s each on 4 vCPUs (AMD EPYC, Intel Xeon).", "r²SCAN relaxation, 128 runs (172 atoms): 123 to 933 s each on 16 vCPUs (AMD EPYC, Intel Xeon).", "HSE06 single point, 4 runs (172 atoms): 501 to 856 s each on 16 vCPUs (AMD EPYC, Intel Xeon)."]}